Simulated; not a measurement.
{"material": "amorphous Zr₂Al₂O₇", "defect": "Pb in place of Al", "method": "These results are calculated by density functional theory, in the hybrid HSE06 unless a key names another functional. The film is modelled by 6 periodic cells, with no surface, which were chosen from 8 for a low energy and a wide gap. First the learned potential PET-MAD-S 1.6 quenched them from the melt at about 60 K/ps, with springs to keep hot anions from pairing. r²SCAN then aged each by keeping whichever of over 100 local disturbances lowered it, and r²SCAN+rVV10 relaxed it to zero stress. Plain r²SCAN then relaxed its atoms once more. Each site is a random Al atom of a cell. The film only relaxes about the defect, and isn't melted or annealed with it, so an impurity that was there during growth may be bonded otherwise. Our plane-wave PAW DFT code relaxed each charge at fixed volume and spin, first in r²SCAN (500 eV) from distorted starts and from the neighbouring charges' structures, and then in HSE06 (450 eV) from the best of those, at Γ. Spin–orbit coupling and zero-point motion are left out. Charged cells have Kumagai and Oba's correction, and vertical levels that of Gake et al., both in our own code, with the film's dielectric constants from perturbation theory in r²SCAN, at Γ in one to three of its cells.", "known_error": "In our tests, mostly on vacancies, H and main-group guests in oxides and nitrides, a site's thermodynamic level in HSE06 moved by 0.05 eV in VASP at the same structures (root mean square), by 0.2 in a cell four times as large, and by 0.2 with 60% more starts, which moved a mean of six sites by 0.1. Most hardly moved, and a few by 1 eV or more. Those starts moved HSE06's vertical levels by 0.4 eV, and formation energies in both HSE06 and r²SCAN by 0.2, apart from two sites in Si₃N₄. Where we compared them, HSE06's gaps of such cells lay from about 1.5 eV under measured ones (SiO₂ and AlN) to about 1 over (Nb₂O₅), so whether a level near an edge is in a real film's gap isn't settled.", "check_against_measurements": "In HSE06, eleven vertical levels in amorphous oxides were 0.9 eV from measured absorption, photoemission and detrapping energies (root mean square), which misses our bar of 0.6, though an absorption also has the attraction that these leave out. The error in a change was 1.2 eV, against 2.1 for predicting none. HSE06's thermodynamic levels in two silicate glasses failed against redox potentials in melts: under 80% of pairs were in order, and changes were worse than predicting none. A melt compensates each charge and these cells don't, and the errors follow the defect's charge, by about 1 eV for each unit.", "definitions": "A level is the Fermi level at which two relaxed charges are equal in energy, whatever barrier lies between them. A vertical level keeps the atoms of its first charge, and has no attraction between electron and hole. Each method's edges are its own highest filled and lowest empty levels of the same cell with nothing added. They can be tail states, and they and the film's own traps can lie on the miscoordinated atoms that a fast quench leaves. U is the level at which a charge gains an electron less that at which it loses one. It is given only at sites where every carrier is on or beside the defect, and the spin on the Pb changes in both steps with no bond between anions made or broken, so its mean needn't be the difference of the mean levels. A carrier counts as spread if under about half of it lies in a sphere of 15 atoms' volume. So small a cell can't hold a shallow, hydrogen-like state. A state with no unpaired electron is spin-restricted. Each method has its own state of each charge, which is the lowest that it found, except that one with a spread carrier has to be 0.7 eV lower to count, and one with a carrier trapped elsewhere 0.5 eV. Charges that weren't tried can be lower, as the film itself can trap further carriers. A bond is any contact within 0.45 Å of the covalent radii's sum that no third atom bridges at over 80°. Formation energies have the Fermi level at the method's own valence edge, and exchange atoms with fcc Pb and fcc Al. They leave out what the glass itself gained, where undoing the defect shows a gain. If the Pb held all the change, its formal valence would be the charge plus 3. An atom's spin or share is that in its Voronoi cell.", "charges_tried": ["+1", "0", "−1"], "site": "3 of 6", "place_angstrom": [8.19, 6.18, 1.5], "bonds_of_the_Al_that_was_there_in_r2scan": "O at 1.80, O at 1.83, O at 1.83, O at 1.85, O at 1.91 Å", "the_host_cells_atoms_by_number_of_bonds_in_r2scan": {"Al": {"4": 6, "5": 11, "6": 3}, "O": {"2": 1, "3": 41, "4": 27, "5": 1}, "Zr": {"6": 5, "7": 9, "8": 6}}, "structure_before_relaxing_made_from_the_r2scan_host": {"lattice_angstrom": [[10.714, -0.112, -0.117], [-0.111, 10.955, 0.181], [-0.117, 0.184, 10.579]], "positions_angstrom": {"Al1": [8.22, 5.97, 4.53], "Al2": [-0.12, 9.54, 8.45], "Al3": [1.67, 11.92, 8.99], "Al4": [3.03, 5.37, 9.95], "Al5": [2.36, 6.04, 5.57], "Al6": [3.88, 1.42, 3.73], "Al7": [2.24, 8.37, 7.06], "Al8": [3.09, 9.42, 4.25], "Al9": [5.32, 5.04, 1.35], "Al10": [0.44, 10.5, 5.94], "Al11": [6.21, 10.92, 4.42], "Al12": [10.07, 7.25, 6.2], "Al13": [9.05, 4.87, 7.51], "Al14": [2.43, 8.72, 9.98], "Al15": [0.48, 9.7, 2.77], "Al16": [6.4, 0.67, 9.99], "Al17": [9.58, 0.92, 4.0], "Al18": [8.04, 8.99, 10.18], "Al19": [10.27, 1.46, 7.39], "O20": [3.46, 7.43, 6.14], "O21": [1.35, 4.75, 6.34], "O22": [5.18, 2.95, 7.46], "O23": [4.55, 4.38, 10.53], "O24": [7.58, 3.0, 1.59], "O25": [10.49, 10.19, 4.18], "O26": [0.03, 1.33, 9.42], "O27": [7.52, 8.66, 8.51], "O28": [3.18, 10.85, 3.2], "O29": [9.52, 5.05, 0.88], "O30": [9.71, 9.64, 9.77], "O31": [1.08, 7.31, 6.11], "O32": [3.54, 7.08, 9.63], "O33": [7.69, 10.77, 10.78], "O34": [8.66, 0.64, 7.5], "O35": [5.28, 4.23, 2.88], "O36": [8.04, 10.95, 4.48], "O37": [4.25, 8.09, 3.63], "O38": [9.62, 4.55, 9.16], "O39": [3.62, 9.01, 1.01], "O40": [9.45, 2.41, 0.06], "O41": [1.24, 5.3, 9.75], "O42": [9.86, 9.13, 6.68], "O43": [9.32, 5.28, 5.77], "O44": [4.66, 10.03, 5.07], "O45": [3.22, 2.28, 2.34], "O46": [9.79, 1.19, 2.27], "O47": [10.56, 1.17, 5.52], "O48": [6.85, 3.41, 5.56], "O49": [5.54, 9.14, 7.09], "O50": [0.85, 3.25, 1.36], "O51": [8.86, 7.26, 0.18], "O52": [2.43, 5.87, 3.78], "O53": [8.99, 2.66, 4.07], "O54": [9.31, 3.02, 7.04], "O55": [4.94, 0.8, 0.14], "O56": [1.74, 8.62, 3.27], "O57": [7.41, 7.53, 2.46], "O58": [2.77, 5.2, 1.28], "O59": [2.07, 10.51, 10.01], "O60": [8.18, 5.06, 3.06], "O61": [6.55, 6.13, 5.12], "O62": [6.73, 2.38, 9.48], "O63": [6.9, 5.35, 0.56], "O64": [1.14, 8.31, 8.6], "O65": [1.11, 2.54, 7.71], "O66": [3.78, 1.5, 5.49], "O67": [9.22, 7.45, 4.58], "O68": [6.28, -2.27, 10.36], "O69": [6.42, 0.61, 5.99], "O70": [7.17, 8.8, 5.33], "O71": [0.19, 4.42, 3.54], "O72": [3.35, 1.3, 7.99], "O73": [9.58, 9.36, 1.94], "O74": [1.88, 2.93, 4.71], "O75": [3.47, 9.21, 8.28], "O76": [1.38, 7.54, 0.54], "O77": [9.65, 6.64, 7.86], "O78": [4.77, 6.65, 1.66], "O79": [1.06, -0.05, 1.41], "O80": [2.39, 2.13, 10.19], "O81": [5.61, 6.62, 7.51], "O82": [6.43, 9.87, 2.97], "O83": [0.66, 10.96, 7.73], "O84": [7.36, 4.45, 8.02], "O85": [3.86, 4.81, 5.86], "O86": [3.2, 4.16, 8.53], "O87": [5.94, 11.2, 8.5], "O88": [2.13, 9.81, 5.86], "O89": [5.67, 1.46, 3.52], "Zr90": [3.04, 0.32, 0.98], "Zr91": [10.71, 3.5, 5.26], "Zr92": [9.77, 0.45, 11.0], "Zr93": [5.72, 4.83, 6.61], "Zr94": [4.5, 0.0, 6.83], "Zr95": [7.2, 2.18, 7.24], "Zr96": [2.76, 7.1, 2.16], "Zr97": [7.54, 9.91, 7.02], "Zr98": [5.23, 8.06, 8.8], "Zr99": [9.63, 3.32, 2.13], "Zr100": [2.14, 3.94, 2.8], "Zr101": [8.36, 9.04, 3.54], "Zr102": [10.45, 6.58, 9.86], "Zr103": [5.53, 8.5, 1.83], "Zr104": [5.37, 7.84, 5.46], "Zr105": [7.83, 4.01, 10.19], "Zr106": [4.36, 2.7, 9.4], "Zr107": [0.49, 3.38, 9.95], "Zr108": [6.79, 3.18, 3.46], "Zr109": [2.87, 3.12, 6.61], "Pb110": [8.19, 6.18, 1.5]}}, "gap_in_hse06_ev": 5.06, "gap_in_r2scan_ev": 3.94, "levels": [{"charges": "+1/0", "above_valence_edge_in_hse06_ev": 2.58, "below_conduction_edge_in_hse06_ev": 2.48, "above_valence_edge_in_r2scan_ev": 1.72}, {"charges": "0/−1", "above_valence_edge_in_hse06_ev": 1.82, "below_conduction_edge_in_hse06_ev": 3.25, "above_valence_edge_in_r2scan_ev": 1.11}, {"charges": "+1/−1", "above_valence_edge_in_hse06_ev": 2.2, "below_conduction_edge_in_hse06_ev": 2.86, "above_valence_edge_in_r2scan_ev": 1.42}], "vertical_levels": [{"from_charge": "+1", "to_charge": "0", "above_valence_edge_in_hse06_ev": 4.19, "below_conduction_edge_in_hse06_ev": 0.87}, {"from_charge": "0", "to_charge": "+1", "above_valence_edge_in_hse06_ev": 0.95, "below_conduction_edge_in_hse06_ev": 4.11}, {"from_charge": "0", "to_charge": "−1", "above_valence_edge_in_hse06_ev": 3.23, "below_conduction_edge_in_hse06_ev": 1.83}, {"from_charge": "−1", "to_charge": "0", "above_valence_edge_in_hse06_ev": 0.61, "below_conduction_edge_in_hse06_ev": 4.45}], "u_by_charge_in_hse06_ev": {"0": -0.76}, "gained_by_the_glass_itself_in_hse06_ev": 0.08, "gained_by_the_glass_itself_in_r2scan_ev": 0.05, "states_in_hse06": [{"charge": "+1", "unpaired_electrons": 0, "lowest_of_the_charges_tried_at_fermi_levels": "below 2.20 eV", "formation_energy_in_r2scan_ev": 5.43, "correction_included_in_hse06_ev": 0.34, "bonds_of_the_added_Pb": "O at 2.05, O at 2.06, O at 2.07, O at 2.07, O at 2.13 Å", "unpaired_electrons_tried_in_either_method": [0], "starts": {"HSE06": 1, "r²SCAN": 8}, "largest_force_ev_per_angstrom": 0.037, "relaxed_positions_of_atoms_that_moved_over_0.15_angstrom": {"Al1": [8.15, 6.02, 4.82], "Al4": [2.95, 5.55, 9.79], "Al5": [2.45, 5.89, 5.43], "Al6": [3.75, 1.55, 3.75], "Al7": [2.3, 8.23, 7.0], "Al9": [5.2, 5.03, 1.24], "Al13": [9.01, 4.9, 7.71], "Al16": [6.35, 0.45, 9.92], "O20": [3.56, 7.33, 6.04], "O21": [1.45, 4.48, 6.02], "O23": [5.35, 3.82, 10.66], "O24": [7.67, 3.12, 1.72], "O29": [9.99, 5.22, 1.22], "O31": [1.16, 7.08, 6.15], "O37": [4.18, 8.18, 3.52], "O38": [9.49, 4.67, 9.41], "O41": [1.23, 5.26, 9.57], "O43": [9.29, 5.18, 5.91], "O45": [3.32, 2.17, 2.05], "O49": [5.52, 8.9, 6.99], "O51": [9.01, 7.35, 0.06], "O52": [2.48, 5.82, 3.59], "O54": [9.4, 3.04, 7.23], "O55": [4.94, 0.66, 0.12], "O57": [7.21, 7.65, 2.84], "O58": [3.26, 5.04, 1.0], "O60": [8.18, 5.03, 3.4], "O61": [6.52, 6.2, 5.48], "O62": [6.73, 2.08, 9.27], "O66": [3.59, 1.18, 5.56], "O68": [6.43, -2.3, 10.47], "O69": [6.32, 0.58, 6.14], "O71": [0.46, 3.89, 3.6], "O74": [2.86, 3.01, 4.35], "O81": [5.64, 6.42, 8.15], "O84": [7.34, 4.31, 8.09], "O86": [3.56, 4.33, 8.68], "O87": [5.82, 10.58, 8.62], "O88": [2.09, 9.67, 5.82], "O89": [5.59, 1.58, 3.68], "Zr91": [10.48, 3.54, 5.35], "Zr93": [5.61, 4.91, 6.92], "Zr94": [4.42, -0.2, 6.85], "Zr100": [2.35, 3.85, 2.59], "Zr101": [8.37, 9.17, 3.69], "Zr103": [5.5, 8.65, 1.82], "Zr104": [5.37, 7.91, 5.24], "Zr105": [7.47, 3.79, 10.29], "Zr108": [6.72, 3.29, 3.54], "Zr109": [3.0, 2.97, 6.47], "Pb110": [8.3, 6.31, 1.7]}}, {"charge": "0", "unpaired_electrons": 1, "carriers": "on or beside the defect", "formation_energy_in_r2scan_ev": 7.16, "bonds_of_the_added_Pb": "O at 2.11, O at 2.16, O at 2.16, O at 2.22, O at 2.43 Å", "atoms_with_most_spin": [{"atom": "Pb110", "spin": 0.34}, {"atom": "O57", "spin": 0.14, "from_the_added_atom_angstrom": 2.4, "bonds": "Zr at 2.12, Zr at 2.21, Zr at 2.39, Pb at 2.43 Å"}, {"atom": "O51", "spin": 0.14, "from_the_added_atom_angstrom": 2.2, "bonds": "Al at 1.77, Zr at 1.99, Pb at 2.16 Å"}, {"atom": "O60", "spin": 0.11, "from_the_added_atom_angstrom": 2.2, "bonds": "Al at 1.73, Zr at 2.18, Pb at 2.22, Zr at 2.71 Å"}], "unpaired_electrons_tried_in_either_method": [1], "starts": {"HSE06": 1, "r²SCAN": 18}, "largest_force_ev_per_angstrom": 0.034, "relaxed_positions_of_atoms_that_moved_over_0.15_angstrom": {"Al1": [8.09, 6.01, 4.83], "Al4": [2.98, 5.54, 9.79], "Al5": [2.48, 5.87, 5.43], "Al6": [3.75, 1.52, 3.75], "Al7": [2.32, 8.2, 6.99], "Al13": [9.01, 4.88, 7.67], "Al16": [6.35, 0.46, 9.94], "O20": [3.59, 7.3, 6.02], "O21": [1.46, 4.46, 6.01], "O23": [5.36, 3.87, 10.64], "O24": [7.65, 3.04, 1.72], "O29": [9.94, 5.11, 1.12], "O30": [9.73, 9.79, 9.71], "O31": [1.17, 7.07, 6.14], "O37": [4.12, 8.17, 3.52], "O38": [9.52, 4.63, 9.34], "O41": [1.27, 5.22, 9.55], "O42": [10.03, 9.09, 6.7], "O43": [9.3, 5.18, 5.88], "O45": [3.33, 2.14, 2.04], "O49": [5.52, 8.85, 7.0], "O50": [0.92, 3.18, 1.23], "O51": [9.05, 7.34, -0.06], "O52": [2.48, 5.8, 3.58], "O54": [9.4, 3.03, 7.18], "O57": [6.86, 7.63, 3.27], "O58": [3.25, 5.01, 0.99], "O60": [8.11, 4.98, 3.45], "O61": [6.53, 6.21, 5.65], "O62": [6.72, 2.09, 9.29], "O66": [3.58, 1.15, 5.56], "O67": [9.18, 7.43, 4.73], "O68": [6.46, -2.32, 10.56], "O69": [6.31, 0.57, 6.16], "O70": [7.21, 8.94, 5.43], "O71": [0.46, 3.93, 3.58], "O73": [9.45, 9.25, 2.01], "O74": [2.83, 2.97, 4.34], "O81": [5.64, 6.39, 8.31], "O82": [6.43, 10.05, 2.96], "O84": [7.35, 4.31, 8.09], "O86": [3.62, 4.36, 8.66], "O87": [5.81, 10.57, 8.65], "O88": [2.09, 9.65, 5.82], "O89": [5.57, 1.58, 3.7], "Zr91": [10.47, 3.55, 5.31], "Zr93": [5.55, 4.93, 7.03], "Zr94": [4.42, -0.24, 6.85], "Zr97": [7.44, 9.93, 7.15], "Zr98": [5.31, 8.16, 8.91], "Zr100": [2.36, 3.83, 2.58], "Zr101": [8.28, 9.15, 3.71], "Zr103": [5.47, 8.64, 1.88], "Zr104": [5.43, 7.9, 5.17], "Zr105": [7.49, 3.84, 10.33], "Zr108": [6.71, 3.3, 3.55], "Zr109": [3.01, 2.94, 6.45], "Pb110": [8.38, 6.44, 1.79]}}, {"charge": "−1", "unpaired_electrons": 0, "carriers": "on or beside the defect", "lowest_of_the_charges_tried_at_fermi_levels": "above 2.20 eV", "formation_energy_in_r2scan_ev": 8.27, "correction_included_in_hse06_ev": -0.13, "bonds_of_the_added_Pb": "O at 2.18, O at 2.28, O at 2.30, O at 2.34 Å", "unpaired_electrons_tried_in_either_method": [0, 2], "starts": {"HSE06": 1, "r²SCAN": 32}, "largest_force_ev_per_angstrom": 0.015, "relaxed_positions_of_atoms_that_moved_over_0.15_angstrom": {"Al1": [8.09, 5.96, 4.81], "Al5": [2.5, 5.94, 5.48], "Al6": [3.65, 1.58, 3.82], "Al7": [2.35, 8.26, 7.01], "Al11": [6.1, 11.06, 4.46], "O20": [3.63, 7.29, 6.12], "O21": [1.47, 4.59, 6.12], "O28": [3.02, 10.95, 3.27], "O29": [9.56, 4.8, 0.93], "O30": [9.71, 9.82, 9.7], "O31": [1.2, 7.18, 6.11], "O37": [4.07, 8.18, 3.56], "O41": [1.37, 5.2, 9.6], "O43": [9.35, 5.12, 5.77], "O45": [3.26, 2.22, 2.12], "O49": [5.52, 8.93, 7.06], "O51": [9.16, 7.26, -0.26], "O57": [6.69, 7.67, 3.39], "O60": [7.97, 4.94, 3.44], "O61": [6.56, 6.22, 5.68], "O66": [3.67, 1.26, 5.63], "O68": [6.49, -2.4, 10.6], "O69": [6.34, 0.6, 6.12], "O70": [7.24, 8.95, 5.47], "O71": [0.29, 4.2, 3.55], "O73": [9.42, 9.32, 1.97], "O74": [2.46, 2.87, 4.45], "O77": [9.73, 6.59, 7.72], "O81": [5.61, 6.36, 8.31], "O82": [6.37, 10.08, 2.92], "O86": [3.48, 4.29, 8.38], "O87": [5.86, 10.82, 8.64], "O89": [5.49, 1.6, 3.7], "Zr93": [5.55, 4.92, 6.97], "Zr94": [4.47, -0.14, 6.89], "Zr95": [7.25, 2.31, 7.17], "Zr97": [7.44, 9.97, 7.17], "Zr98": [5.31, 8.11, 8.93], "Zr99": [9.62, 3.17, 2.17], "Zr100": [2.23, 3.93, 2.67], "Zr101": [8.19, 9.12, 3.67], "Zr102": [10.66, 6.59, 9.62], "Zr103": [5.43, 8.62, 1.9], "Zr104": [5.44, 7.94, 5.19], "Zr108": [6.69, 3.3, 3.51], "Zr109": [2.99, 3.04, 6.55], "Pb110": [8.52, 6.51, 1.79]}}]}